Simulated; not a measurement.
{"formula": "RbTl2ScBr6", "space_group": "R-3", "property": "electric field gradients and quadrupole couplings", "method": {"name": "r²SCAN+rVV10", "program": "dft", "known_error": "In our tests on 74 crystals, 83 quadrupole couplings of various elements lay typically 10% from the measured ones, and within 25% four times in five, though small ones can be far off."}, "notes": ["The gradients are for atoms at rest. Vzz is the tensor's principal value of largest size. A coupling is the size of eQVzz/h, for the isotope's tabulated quadrupole moment Q (Stone, IAEA, INDC(NDS)-0833, 2021).", "Spin–orbit coupling is left out, which can move the gradients at and beside Tl. In our tests it moved some heavy elements' by next to nothing, and Bi's in Bi₂Se₃ by over half.", "We haven't compared a gradient at Tl with measurement, so the known error doesn't cover it.", "The remaining notes are on the crystal's structure and ground state.", "The gap of a halide in r²SCAN+rVV10 is typically 25 to 35% too narrow, by our tests."], "values": {"sites": {"Rb": {"Vzz_1e21_V_per_m2": 3.66, "asymmetry": 0.0, "isotope": "87Rb", "quadrupole_coupling_size_MHz": 11.8, "highest_NQR_line_MHz": 5.91}, "Tl": {"Vzz_1e21_V_per_m2": 1.8, "asymmetry": 0.0}, "Sc": {"Vzz_1e21_V_per_m2": 0.075, "asymmetry": 0.0, "isotope": "45Sc", "quadrupole_coupling_size_MHz": 0.399, "highest_NQR_line_MHz": 0.085}, "Br": {"Vzz_1e21_V_per_m2": 9.7, "asymmetry": 0.51, "Vzz_axis": "towards a neighbouring Sc", "isotope": "79Br", "quadrupole_coupling_size_MHz": 72.4, "highest_NQR_line_MHz": 37.8}}}, "structure": {"cell": {"a": 8.385, "c": 17.606}, "sites": [["Rb", "3a", 0, 0, 0], ["Tl", "6c", 0, 0, 0.269], ["Sc", "3b", 0, 0, 0.5], ["Br", "18f", 0.0306, 0.2711, 0.5871]], "relaxed_in": "r²SCAN+rVV10", "starting_structure": "a calculated one from the Alexandria database"}, "ground_state": {"method": "r²SCAN+rVV10", "program": "dft", "energy_above_hull_meV_per_atom": 45, "magnetic_order": "none"}, "notes_on_the_results": {"notes": ["By Löwdin's projections, Br's p orbital along the axis of Vzz holds 1.77 electrons, and the two across it 1.85 each on average. These counts move charge from anions to cations, so they compare only between sites with like neighbours, and to about 0.03 electron. In our tests an imbalance of under 0.2 electron followed the gradient poorly.", "The remaining notes are on the crystal's structure and ground state.", "The crystal's relaxation began in space group R3 with 10 atoms in the primitive cell, and ended within 0.03 Å of the higher symmetry of space group R-3."]}, "run_times": {"this_property": ["r²SCAN+rVV10 single point with electric field gradients (10 atoms, 5×5×5 k-mesh): 21 s on 4 vCPUs (AMD EPYC).", "r²SCAN+rVV10 single point (10 atoms, 5×5×5 k-mesh): 20 s on 4 vCPUs (AMD EPYC).", "Together these used 2.7 vCPU-minutes."]}}